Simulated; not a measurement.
{"material": "amorphous Al₅₈Si₂₈Ca₁₄ oxide", "nominal_atomic_percent": {"Al": 22.57, "Ca": 5.45, "O": 61.09, "Si": 10.89}, "how_its_cells_were_made": "The learned potential PET-MAD-S 1.6 cooled 6 melts of about 101 atoms (starting temperature 3500 to 4300 K) at 77 to 94 K/ps, with its pressure corrected to DFT's, to 45% of their starting temperature, and then to 300 K in a few ps. VASP, in r²SCAN+rVV10 without spin, then relaxed each glass's atoms and volume at 0 K. Springs kept the hot anions from pairing. So fast a quench leaves more disorder than a real glass has, and the composition may really crystallise or unmix.", "cells": 6, "density": {"method": "The volume that VASP's r²SCAN+rVV10 gave after the learned potential's quench.", "known_error": "It was 4% from the measured density (root mean square) in 45 oxide glasses and dense films.", "g_per_cm3": 2.82}, "thermal_conductivity": {"method": "Calculated by the harmonic theory of Allen and Feldman, in r²SCAN+rVV10 without spin, by our plane-wave PAW DFT code. That relaxed each cell's atoms again at its volume, to 0.003 eV/Å, and found its force constants by perturbation theory, at 500 eV and Γ. They were interpolated to 4×4×4 wavevectors, with the long-ranged forces of the Born charges. A mode's diffusivity sums its couplings to the others by the heat flux, and we gave that sum's delta function a Gaussian's standard deviation of 1.4 to 1.5 meV, which is four spacings of the lower half of the modes. The modes have Bose–Einstein statistics, and the structure is frozen at every temperature. Anharmonicity, the long free paths of sound waves, any electrons' heat and a film's interfaces are left out.", "known_error": "It usually reads low, and it failed its check on films. For about 55 bulk oxide glasses at room temperature, it gave a median 0.8 of the measured value, and 0.65 to 1.1 for eight in ten. About a quarter of those were measured as diffusivities, which we multiplied by our own heat capacities. For 19 oxide and nitride films the median was 0.8 too, but that range was 0.5 to 1.6, and it predicted the changes between one laboratory's films no better than assuming none. In–Zn and In–Ga–Zn oxides read 0.45 to 0.75, and no oxide of Hf or Zr could be checked. Other temperatures are nearly unchecked, and the cold values can be much lower still, as Si₃N₄'s was at 100 K.", "numerical_tests": "In tests on three to fourteen oxide cells each, other k-points, a higher cutoff or HSE06 moved the value at 300 K by under 2%. Twice the atoms moved Al₂O₃'s by 2%, and SiO₂'s by −1 ± 8%. VASP's force constants, with our own sum, agreed within 3% in two cells.", "at_300_k_w_per_m_k": 1.07, "its_standard_error_over_the_cells": 0.02, "by_cell_at_300_k_w_per_m_k": {"1": 1.01, "2": 1.15, "3": 1.01, "4": 1.06, "5": 1.12, "6": 1.06}, "thermal_diffusivity_at_300_k_mm2_per_s": 0.5, "by_temperature_w_per_m_k": {"100 K": 0.476, "150 K": 0.704, "200 K": 0.868, "250 K": 0.986, "300 K": 1.07, "400 K": 1.18, "500 K": 1.25, "600 K": 1.29}}, "minimum_thermal_conductivity": {"method": "Cahill and Pohl's formula, for comparison, with the speeds of sound from Voigt's averages of VASP's r²SCAN+rVV10 elastic constants. For those a learned potential proposed how the ions follow a strain.", "known_error": "For about 75 oxides and nitrides, the value at 300 K was a median 1.0 times the measured one, and 0.7 to 1.6 for eight in ten. Such cells' Young's moduli average about a fifth under the measured ones, so the speeds are probably a tenth low.", "longitudinal_and_transverse_speeds_km_per_s": [6.69, 3.71], "at_300_k_w_per_m_k": 1.2, "at_high_temperature_w_per_m_k": 1.5}, "thermodynamics": {"method": "Our harmonic sums over the same r²SCAN+rVV10 modes of our DFT code, at constant volume.", "known_error": "They weren't checked against measurements. They leave out anharmonicity, expansion, the glass transition and the configurational entropy.", "heat_capacity_j_per_g_k": {"100 K": 0.255, "150 K": 0.418, "200 K": 0.556, "250 K": 0.669, "300 K": 0.76, "400 K": 0.89, "500 K": 0.973, "600 K": 1.03}, "vibrational_entropy_at_300_k_j_per_k_and_mole_of_atoms": 14.6, "zero_point_energy_mev_per_atom": 91.8}, "vibrations": {"method": "Our sums over the same harmonic r²SCAN+rVV10 modes and Allen–Feldman diffusivities of our DFT code, with the cells pooled. A participation ratio is 1 where all atoms share a mode's energy equally.", "known_error": "They weren't checked against measurements. In four cells of various glasses, VASP's wavenumbers agreed within about 5 cm⁻¹ (root mean square). So small a cell describes the lowest band poorly, and overstates a localised mode's participation ratio.", "columns": ["per cent of the modes", "their mean diffusivity in mm²/s", "per cent of the conductivity at 300 K", "their mean participation ratio at Γ", "per cent of the infrared intensity at Γ, by the Born charges of every cell"], "by_wavenumber_per_cm": {"0 to 100": [4.2, 0.932, 12.1, 0.33, 0.5], "100 to 200": [12.9, 0.673, 25.8, 0.41, 2.5], "200 to 300": [14.5, 0.561, 22.5, 0.47, 5.0], "300 to 400": [13.9, 0.5, 17.2, 0.49, 7.7], "400 to 500": [11.4, 0.403, 9.9, 0.46, 9.8], "500 to 600": [8.9, 0.302, 4.8, 0.38, 8.2], "600 to 700": [8.6, 0.291, 3.7, 0.34, 12.9], "700 to 800": [7.4, 0.221, 1.9, 0.25, 13.0], "800 to 900": [5.5, 0.146, 0.7, 0.13, 12.9], "900 to 1000": [6.1, 0.162, 0.7, 0.13, 13.4], "1000 to 1100": [5.0, 0.181, 0.5, 0.12, 10.2], "1100 to 1200": [1.5, 0.192, 0.1, 0.06, 4.1]}}, "dielectric_response": {"method": "Perturbation theory in r²SCAN+rVV10 by our DFT code, on a shifted 2×2×2 mesh, with the ions' part from the harmonic modes at Γ. One soft mode can dominate that part in a cell, so these are medians over every cell.", "known_error": "These weren't themselves checked against measurements. In 356 oxide cells both constants were a median 2% above those of a method in VASP, whose static constant erred by about 25% against measured oxides. That one was 1.6 to 1.8 times too high for five of nine films with much La or Zr, and only 0.4 to 0.6 of the four highest measured constants, those of Nb₂O₅, SrTa₂O₆, LaLuO₃ and a bismuth borate.", "electronic_dielectric_constant": 2.63, "static_dielectric_constant": 7.6, "mean_born_charges_e": {"Al": 2.69, "Ca": 2.38, "O": -1.75, "Si": 3.1}}, "run_times": ["r²SCAN+rVV10 relaxation, perturbation theory with a field and Allen–Feldman sums in our DFT code, 6 runs (98 to 103 atoms): 321 to 467 s each on 16 vCPUs (AMD EPYC)."]}